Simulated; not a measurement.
{"formula": "C10H14O3S2", "space_group": "P2_1", "property": "orbital make-up of the electronic states", "method": {"name": "r²SCAN+rVV10, with Löwdin's projections of the states", "program": "our DFT code", "known_error": "In our tests on 61 crystals, our DFT code and VASP agreed within 0.05 eV on a centre and 1 point on a share nine times in ten, but another choice of orbitals often changes a share by 10 to 60% of itself, and typically moves a centre by 0.1 eV, or by 0.3 for an early metal's d and 0.7 for a metal's p."}, "notes": ["Our DFT code projects the states on free atoms' orbitals, made orthogonal by Löwdin's method, and our own script averages over energy, so counts and shares are approximate.", "A shell's centre is the mean energy of the middle 80% of its filled states, over all its element's atoms, and its marks are the means around their 10% and 90% points. Its count includes its share of the bonds, so a formally empty shell has one too.", "Energies are from the valence-band top, and states are counted down to −12 eV. A shell may have gaps between its marks, so its centre is a mean and needn't be a level. Weight in a distant band can pull a mark far out, and the centre too.", "The shares of the highest filled and the lowest empty state are means over any states that are degenerate with them. Those within 0.3 eV can differ, since a flatter band nearby can outweigh that state.", "The rest of the states lies in shells that aren't named, such as most elements' outer s, or in no orbital, as between the atoms.", "The remaining notes are on the crystal's structure and ground state.", "In a crystal of molecules, the gap in r²SCAN+rVV10 was typically 35 to 45% narrower than by G₀W₀ in our tests."], "caution": "Some of these results are doubtful; see the notes after them.", "values": {"filled_shells": {"C 2p": {"electrons_per_atom": 2.9, "centre_eV": -5.3, "lower_mark_eV": -9.5, "upper_mark_eV": -1.7}, "H 1s": {"electrons_per_atom": 0.6, "centre_eV": -5.83, "lower_mark_eV": -10.2, "upper_mark_eV": -2.5}, "O 2p": {"electrons_per_atom": 4.8, "centre_eV": -3.66, "lower_mark_eV": -8.0, "upper_mark_eV": -1.0}, "S 3p": {"electrons_per_atom": 3.4, "centre_eV": -3.54, "lower_mark_eV": -7.8, "upper_mark_eV": -0.5}}, "shares_within_0.3_eV_of_the_valence_band_top_percent": {"C 2p": 61, "S 3p": 19, "O 2p": 14, "H 1s": 5, "the rest": 2}, "shares_within_0.3_eV_of_the_conduction_band_bottom_percent": {"C 2p": 77, "S 3p": 8, "H 1s": 5, "O 2p": 3, "the rest": 7}, "shares_of_the_highest_filled_state_percent": {"C 2p": 56, "S 3p": 24, "O 2p": 12, "H 1s": 5, "the rest": 2}, "shares_of_the_lowest_empty_state_percent": {"C 2p": 75, "S 3p": 9, "H 1s": 5, "O 2p": 3, "the rest": 7}}, "structure": {"cell": {"a": 5.151, "b": 9.799, "c": 10.791, "beta": 95.98}, "sites": [["C", "2a", 0.0216, 0, 0.1051], ["C", "2a", 0.1079, 0.9138, 0.2189], ["C", "2a", 0.0818, 0.7215, 0.7453], ["C", "2a", 0.2239, 0.9969, 0.3294], ["C", "2a", 0.2616, 0.8356, 0.7198], ["C", "2a", 0.2731, 0.9589, 0.8058], ["C", "2a", 0.3475, 0.0864, 0.737], ["C", "2a", 0.3902, 0.4393, 0.3864], ["C", "2a", 0.4221, 0.5616, 0.3347], ["C", "2a", 0.4305, 0.8285, 0.6325], ["H", "2a", 0.0968, 0.2602, 0.2195], ["H", "2a", 0.0583, 0.436, 0.9726], ["H", "2a", 0.0558, 0.3521, 0.7568], ["H", "2a", 0.0812, 0.9768, 0.8386], ["H", "2a", 0.178, 0.0634, 0.0745], ["H", "2a", 0.1806, 0.1095, 0.6675], ["H", "2a", 0.2574, 0.8434, 0.1926], ["H", "2a", 0.2357, 0.4207, 0.4453], ["H", "2a", 0.2847, 0.9309, 0.4086], ["H", "2a", 0.2949, 0.6474, 0.3486], ["H", "2a", 0.3957, 0.054, 0.3076], ["H", "2a", 0.4102, 0.8597, 0.9543], ["H", "2a", 0.4398, 0.7379, 0.5752], ["H", "2a", 0.5073, 0.1786, 0.8867], ["O", "2a", 0.2521, 0.7075, 0.9877], ["O", "2a", 0.3768, 0.2001, 0.8168], ["O", "2a", 0.4661, 0.9396, 0.9094], ["S", "2a", 0.0049, 0.6139, 0.6105], ["S", "2a", 0.243, 0.6154, 0.874]], "relaxed_in": "r²SCAN+rVV10", "starting_structure": "a measured one from the Crystallography Open Database"}, "ground_state": {"method": "r²SCAN+rVV10", "program": "our DFT code", "energy_above_hull_meV_per_atom": 211, "magnetic_order": "none"}, "notes_on_the_results": {"notes": ["What a shell has below the lowest energy that is counted, as in the 2s bands of N, O and F, is left out, so its count can be short. That limit may run through a band here, so the marks and centres of H 1s may depend on it.", "The remaining notes are on the crystal's structure and ground state.", "Its volume ends 6% smaller than in the measured structure from which it began. The calculation leaves out thermal and zero-point expansion."]}, "run_times": {"this_property": ["Our DFT code, r²SCAN+rVV10 single point with density of states (58 atoms, 45 k-points, 396-point k-mesh for the density of states): 2.7 min on 16 vCPUs (AMD EPYC)."]}}